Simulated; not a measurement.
{"property": "capture of carriers at a defect's level", "host": "α-quartz SiO₂", "formula": "SiO2", "space_group": "P3_221", "defect": "Hf on a site of Si next to an interstitial Na", "symbol": "Hf_Si–Na_i", "level": "(+1/0)", "series": ["Capture at the levels of Hf_Si–Na_i in α-quartz SiO₂", "Capture at the (+1/0) level of Hf_Si in α-quartz SiO₂, alone and with a neighbouring defect", "Capture at the (+1/0) level of Na_i in α-quartz SiO₂, alone and with a neighbouring defect"], "method": "Every value is calculated by DFT, and not measured, in our plane-wave PAW DFT code. Each is under its method's name: the screened hybrid HSE06; DD-r²SCAN, which is r²SCAN with a share of 1/ε∞ = 0.417 of unscreened exact exchange; the middle-range hybrid HISS; or plain r²SCAN, whose gap is too narrow. The cell has 144 sites, on r²SCAN's lattice, with one mean-value k-point and smooth cutoffs centred on 510 eV (HSE06 and HISS) and 540 eV (DD-r²SCAN and r²SCAN). Each charge's start came from a search of many sites, shapes and spins in r²SCAN and HSE06, on an earlier build. HSE06 relaxed those starts. To find two states that a downhill path joins, one charge's structure is then given the other charge and relaxed. Each method relaxed both states at those spins, and followed each along the line through the minima, with closed shells kept unpolarised. Lower electronic states were searched for at both minima's structures, and not at the other points. The points take a looser SCF tolerance than the default, which moved a test's energy by under 0.2 meV. Where the carrier leaves its orbital on the defect, the difference of the two curves is extended as a straight line. Levels have Kumagai and Oba's correction (Phys. Rev. B 89, 195205), and count from that method's own band edges. The ions beyond the cell are added, as a second vibration that a point charge displaces, to the relaxation energies, Huang–Rhys factors, light, barriers and cross-sections. Cross-sections follow Alkauskas, Yan and Van de Walle (Phys. Rev. B 90, 075202), on each method's anharmonic curves. All take HSE06's electron–phonon coupling with the bands within 26 meV of the edge, uncorrected for the cell's charge, and a point charge's Sommerfeld factor at HSE06's harmonic mean mass. That analysis is by our own code. There is no spin–orbit coupling, dispersion term, vibrational entropy or narrowing of the gap by vibrations.", "lab_check": {"result": "This kind missed most of the marks that were set before it was compared with measurements. Only its levels passed. The figures are HSE06's, mostly for Si, Ge and GaN, and no gate oxide or silicon nitride was checked.", "levels": "Passed in HSE06 and DD-r²SCAN, and missed in the other two. 55 of 57 were found, and missed by 0.13 eV on average (10% of the gap), and by up to 0.67. DD-r²SCAN's missed by 0.13, HISS's by 0.18 and r²SCAN's by 0.28. Differences within a host missed by 0.14 eV, which is 90% of their mean size, though those over 0.2 eV had the right sign in 93% of pairs. The only three in oxides (Ga₂O₃ and ZnO) were all about 0.4 eV too shallow (34 to 71% of their depth). HSE06's gaps of GaN and AlN are 8% too narrow, and the other hybrids' 5 to 16% too wide. Oxides' gaps may be further off.", "relaxation_energies": "Missed. 20 were too large by 0.17 eV on average (53% of the measured mean), as an offset and not a factor, and the other hybrids' were larger still. In GaN about 0.07 eV of that comes from how the measured ones are defined. Changes within a host were good to 28%, and those over 0.1 eV had the right sign in 96% of pairs. Ten phonon energies were 37% too low, largely as they leave out the ions beyond the cell.", "light": "Missed. All 16 energies were too low, by 0.45 eV on average (17%; DD-r²SCAN's missed by 12% and HISS's by 11%) and by up to 1.3 in ZnO, though changes over 0.2 eV within a host all had the right sign. Ten widths in GaN were within 11% on average, but their order was unreliable.", "cross_sections": "Missed badly. 30 of 44 got a value. The 16 that release under three times their relaxation energy were off by a median factor of 10, and by up to 10⁵. The other 14 were off by a median factor of about 6,000, and by up to 10¹⁰ or more, nearly all too low, as were all 7 at attractive centres.", "barriers": "Missed. The cross-sections' own had a value for only 11, which missed by 0.02 eV on average, or as much as their size. Of the 16 classical barriers on the curves, 8 were under 0.1 eV, and the rest were 0.12 to 2.3 eV. So a high barrier or a small cross-section here doesn't show that the real capture is slow."}, "known_error": "A random sample, of 69 levels of 25 defects, was repeated in HSE06 in a cell about twice as large, at one k-point. In gaps over 2 eV the levels moved by 0.3% of the gap on average, the relaxation energies by 1.5% of their mean and the barriers by 5% of theirs. In narrower gaps those were 1.3%, 7% and 27%, the last mostly in a few cases. Cross-sections typically moved under twofold, but at worst by over 10⁵ (in Ge). By the later, fuller set of those repeats, about one in nine distances between the minima, and one in seven Huang–Rhys factors, moved by 10% or more. Searching 26 crossings in all coordinates changed their barriers by about 20% of their mean, and lowered 5 by over 0.1 eV. In a small cell, VASP's HSE06 repeated 172 sums of the two relaxation energies to 0.3% of their mean in the wider gaps, and to 0.5% in the narrower. In one more it ended in another electronic state, and was 55% higher. A barrier that rests on an extended curve is rough. Searching 61 defects again, with three times the random moves, found a lower state at 7 of their 183 stable charges (4%).", "definitions": "Q is the mass-weighted distance along the straight line from the higher charge's minimum (x = 0) to the lower's (x = 1). A charge's relaxation energy is its energy at the other's structure above its own minimum. Its phonon energy is from the cell's curvature along Q about that minimum, and its Huang–Rhys factor counts the phonons in its relaxation. A barrier on the curves is the least classical energy at which the two states meet, with the carrier at its band's edge. Tunnelling or a crossing off the line can make a real activation energy far lower, and a repulsive centre's field adds to it. Marcus's is (released − λ)²/4λ, for the mean relaxation energy λ, where the two are within twofold. A capture is inverted if it releases more than the final charge's relaxation energy. Light's energies are vertical ones, between the level and that band's edge. They're given where they lie in the gap and both charges keep the carrier on the defect, and don't show that it glows. A width is at half height, for a Gaussian. It takes one vibration along the line for all those in the cell, and so is narrower than they would give wherever soft and stiff ones both take part. A cross-section is for direct capture by many phonons alone, into one final structure, and is the coefficient over √(3kT/m), with the density-of-states mass. It leaves out capture through excited or hydrogen-like states, other vibrations, Auger capture and light, so a real one can be far larger. The carrier is taken to be in its band, though many oxides trap holes by themselves. A host's atom between the sites, with an empty site beside it, has sometimes just swung aside by about 1 Å, with its bonds whole. A small v is a vacancy.", "notes_with_values_in_HSE06_unless_they_name_another_method": ["Some of these results are doubtful; see the notes after them."], "band_gap_eV": {"HSE06": 7.82, "DD-r²SCAN": 10.58, "HISS": 8.97, "r²SCAN": 6.61}, "level_above_valence_band_eV": {"HSE06": 6.84, "DD-r²SCAN": 8.55, "HISS": 7.62, "r²SCAN": 5.88}, "distance_between_the_minima_u½Å": {"HSE06": 4.47, "DD-r²SCAN": 4.82, "HISS": 4.73, "r²SCAN": 4.51}, "longest_move_of_an_atom_Å": {"HSE06": 0.39, "DD-r²SCAN": 0.41, "HISS": 0.41, "r²SCAN": 0.39}, "part_of_each_relaxation_energy_from_ions_beyond_the_cell_eV": 0.33, "states": [{"charge": 1, "net_spin_μB": 0, "structure_in_HSE06": "One Hf lies on a 4-fold site of Si, with 4 O at 1.91 to 1.95 Å. One Na lies between the sites, with 6 O at 2.22 to 2.48 Å and 1 Si at 2.80 Å. Those two atoms are 3.60 Å apart.", "relaxation_energy_eV": {"HSE06": 1.61, "DD-r²SCAN": 1.72, "HISS": 1.69, "r²SCAN": 1.57}, "phonon_energy_meV": {"HSE06": 23, "DD-r²SCAN": 22, "HISS": 23, "r²SCAN": 22}, "Huang_Rhys_factor": {"HSE06": 58.0, "DD-r²SCAN": 65.0, "HISS": 63.0, "r²SCAN": 58.0}}, {"charge": 0, "net_spin_μB": 1, "structure_in_HSE06": "One Hf lies on a 4-fold site of Si, with 4 O at 1.97 to 2.03 Å. One Na lies between the sites, with 6 O at 2.23 to 2.52 Å and 3 Si at 2.78 to 2.87 Å. Those two atoms are 3.79 Å apart.", "relaxation_is_a_rough_one_from_an_extended_curve_in": "HSE06, DD-r²SCAN, HISS and r²SCAN", "relaxation_energy_eV": {"HSE06": 1.58, "DD-r²SCAN": 1.83, "HISS": 1.85, "r²SCAN": 1.37}, "phonon_energy_meV": {"HSE06": 26, "DD-r²SCAN": 26, "HISS": 26, "r²SCAN": 25}, "Huang_Rhys_factor": {"HSE06": 51.0, "DD-r²SCAN": 60.0, "HISS": 61.0, "r²SCAN": 45.0}}], "electron_capture": {"reaction": "Hf_Si–Na_i(+1) + e⁻ → Hf_Si–Na_i(0)", "centre": "attractive", "energy_released_eV": {"HSE06": 0.98, "DD-r²SCAN": 2.03, "HISS": 1.35, "r²SCAN": 0.72}, "barrier_rests_on_an_extended_curve_in": "HSE06, DD-r²SCAN, HISS and r²SCAN", "barrier_on_the_curves_eV": {"HSE06": 0.06, "DD-r²SCAN": 0.01, "HISS": 0.03, "r²SCAN": 0.08}, "Marcus's_barrier_eV": {"HSE06": 0.06, "DD-r²SCAN": 0.01, "HISS": 0.03, "r²SCAN": 0.09}, "absorbed_light_that_frees_the_carrier_eV": {"HSE06": 2.59, "DD-r²SCAN": 3.74, "HISS": 3.04, "r²SCAN": 2.29}, "doubts_on_the_cross_section": "A value over 8.7e-14 cm² passes what s-wave scattering allows at 300 K, so it only shows that the capture is very fast.", "direct_multiphonon_cross_section_at_300_K_cm²": {"HSE06": 1e-12, "DD-r²SCAN": 8.2e-12, "HISS": 2.5e-12, "r²SCAN": 5.3e-13}, "its_range_among_the_hybrids_in_decades": 0.9, "in_HSE06": {"coupling_eV_per_u½Å": 0.11, "coupling_taken_at": "Hf_Si–Na_i(0)", "Sommerfeld_factor_at_300_K": 25.0, "coefficient_at_300_K_cm³_per_s": 1.7e-05, "cross_section_cm²": {"150 K": 1.2e-12, "450 K": 9.1e-13}, "its_activation_energy_near_300_K_eV": -0.01}}, "hole_capture": {"reaction": "Hf_Si–Na_i(0) + h⁺ → Hf_Si–Na_i(+1)", "centre": "neutral", "energy_released_eV": {"HSE06": 6.84, "DD-r²SCAN": 8.55, "HISS": 7.62, "r²SCAN": 5.88}, "barrier_on_the_curves_eV": {"HSE06": "over 2.5", "DD-r²SCAN": "over 2.5", "HISS": "over 2.5", "r²SCAN": "over 2.5"}, "Marcus's_barrier_eV": {"HSE06": "over 2.5", "DD-r²SCAN": "over 2.5", "HISS": "over 2.5", "r²SCAN": "over 2.5"}, "emitted_light_eV": {"HSE06": 5.23, "DD-r²SCAN": 6.84, "HISS": 5.93, "r²SCAN": 4.32}, "its_width_at_0_K_eV": {"HSE06": 0.62, "DD-r²SCAN": 0.62, "HISS": 0.62, "r²SCAN": 0.61}, "doubts_on_the_cross_section": "In HSE06 the capture releases over three times its relaxation energy, where one vibration gives far too little, and other routes usually take over.", "direct_multiphonon_cross_section_at_300_K_cm²": {"HSE06": "under 1e-24", "DD-r²SCAN": "under 1e-24", "HISS": "under 1e-24", "r²SCAN": "under 1e-24"}, "in_HSE06": {"coupling_eV_per_u½Å": 0.021, "coupling_taken_at": "Hf_Si–Na_i(0)", "Sommerfeld_factor_at_300_K": 1.0}}, "agreement_between_methods": {"the_level_lies": {"in the gap's upper half": "HSE06, DD-r²SCAN, HISS and r²SCAN"}, "the_lower_barrier_on_the_curves_is": {"the electron's": "HSE06, DD-r²SCAN, HISS and r²SCAN"}, "the_electron's_capture_is": {"not inverted": "HSE06, HISS and r²SCAN", "inverted": "DD-r²SCAN"}, "the_hole's_capture_is": {"inverted": "HSE06, DD-r²SCAN, HISS and r²SCAN"}, "range_of_λ_among_the_hybrids_as_percent_of_its_mean": 11}, "atoms_in_HSE06": {"orbital_that_takes_the_carrier": "By Löwdin's projections at x = 0.5 and one k-point, which can make like atoms differ, it has 63% on Hf1 (mostly d), and 5% on the half of the atoms that is furthest from the defect.", "bonds_and_near_distances_that_change_most_Å_from_+1_to_0": ["O4–Na1 2.481 → 2.240", "O4–Hf1 1.953 → 2.034", "O3–Hf1 1.918 → 1.988", "O1–Hf1 1.910 → 1.977", "O2–Hf1 1.912 → 1.974", "O5–Na1 2.229 → 2.283"], "columns": "atom | place at x = 0, in Å from the defect's middle | move to x = 1, in Å | moments at x = 0 and 1, in μB | Bader charges likewise", "nearest_atoms": ["Hf1 | 1.00 0.04 1.50 | 0.05 -0.07 0.03 | 0.00 0.60 | 2.73 2.25", "Na1 | -1.00 -0.04 -1.50 | -0.10 0.03 -0.10 | 0.00 0.01 | 0.89 0.88", "O1 | 2.13 -0.67 2.86 | 0.27 0.27 0.06 | 0.00 0.04 | -1.50 -1.57", "O2 | -0.03 1.48 2.23 | -0.17 -0.27 0.19 | 0.00 0.03 | -1.50 -1.54", "O3 | 2.12 0.75 0.12 | 0.14 -0.16 -0.04 | 0.00 0.03 | -1.50 -1.55", "O4 | -0.13 -1.22 0.50 | -0.10 0.26 -0.27 | 0.00 0.04 | -1.53 -1.60", "O5 | -0.86 -2.25 -1.70 | -0.01 -0.02 -0.09 | 0.00 0.00 | -1.68 -1.68"]}, "curves_in_HSE06": {"columns": "x | Q in u½Å | the cell's energy in eV above its own minimum, of Hf_Si–Na_i(+1) | of Hf_Si–Na_i(0). Brackets mark a point that the curve leaves out, as one charge's electrons are changing their state there or before it, and a dash one that wasn't obtained.", "points": ["-1.34 | -5.97 | 2.626 | (3.181)", "-1.01 | -4.51 | 1.422 | (2.090)", "-0.68 | -3.03 | 0.615 | (1.346)", "-0.34 | -1.50 | 0.145 | (0.908)", "0.00 | 0.00 | 0.000 | (0.745)", "0.25 | 1.12 | 0.079 | (0.622)", "0.50 | 2.23 | 0.315 | 0.347", "0.75 | 3.35 | 0.711 | 0.096", "1.00 | 4.47 | 1.274 | 0.000", "1.31 | 5.84 | 2.212 | 0.163", "1.59 | 7.09 | 3.312 | 0.613", "1.87 | 8.37 | 4.719 | 1.411", "2.17 | 9.70 | 6.476 | 2.610"]}, "host_crystal": {"primitive_cell_Å": ["4.9192 0.0000 0.0000", "-2.4596 4.2602 0.0000", "0.0000 0.0000 5.4160"], "supercell_matrix": [[-2, 1, 0], [-2, -3, 0], [2, 1, 2]], "nearest_image_Å": 13, "means_over_directions_in_r²SCAN": {"optical_permittivity": 2.4, "static_permittivity": 4.5, "mean_longitudinal_optical_phonon_meV": 124}, "masses_of_one_band_and_valley_in_HSE06": {"electron": {"density_of_states": 0.49, "harmonic_mean": 0.49}, "hole": {"density_of_states": 4.2, "harmonic_mean": 3.0}}}, "notes_on_the_results": {"notes_with_values_in_HSE06_unless_they_name_another_method": ["Hf_Si–Na_i(0) is never the lowest charge (a negative U), by at least 0.51 eV: +1 and -1 are equal at 6.33 eV from the valence band's edge.", "When the lowest Hf_Si–Na_i(0) was given a hole, it relaxed to a state 0.09 eV above the lowest Hf_Si–Na_i(+1).", "In HISS the curves leave out one or more points at or between the minima, from where the energy or slope breaks from their trend, so barriers beyond that are less sure.", "A level that involves a strongly relaxed state can depend on the cell. "]}, "run_times": ["HSE06 relaxation and search for lower electronic states in our DFT code, 4 runs (145 atoms): 17 to 35 s each on one H100.", "HSE06 in our DFT code: both charges' relaxations, the points of both curves, and the searches for lower electronic states (145 atoms): 150 s on one H100.", "HSE06 relaxation of the perfect supercell, and band edges in the primitive cell, in our DFT code (144 atoms): 15 s on one H200.", "HSE06 electron–phonon couplings with the band edges in our DFT code (145 atoms): 107 s on one H100.", "DD-r²SCAN in our DFT code: both charges' relaxations, the points of both curves, and the searches for lower electronic states (145 atoms): 244 s on one H100.", "DD-r²SCAN relaxation of the perfect supercell, and band edges in the primitive cell, in our DFT code (144 atoms): 14 s on one H200.", "HISS in our DFT code: both charges' relaxations, the points of both curves, and the searches for lower electronic states (145 atoms): 177 s on one H100.", "HISS relaxation of the perfect supercell, and band edges in the primitive cell, in our DFT code (144 atoms): 24 s on one H200.", "r²SCAN in our DFT code: both charges' relaxations, the points of both curves, and the searches for lower electronic states (145 atoms): 678 s on 32 vCPUs (AMD EPYC 9755).", "r²SCAN relaxation of the perfect supercell, and band edges in the primitive cell, in our DFT code (144 atoms): 10 s on 32 vCPUs (AMD EPYC)."]}